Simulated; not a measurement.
{"formula": "LaAuOSe", "space_group": "P4bm", "property": "effective masses", "method": {"name": "r²SCAN without spin–orbit coupling or phonons, as the bare bands' conductivity masses, averaged over each edge's carriers at 300 K", "program": "The DFT code and BoltzTraP2 26.3.1", "known_error": "In our tests against HSE06 with spin–orbit coupling, r²SCAN's mean masses were 8% off for the electrons of 12 semiconductors and 13% off for the holes of nine, which were mostly too light."}, "notes": ["A carrier's mass is the harmonic mean over directions.", "The distance to the next band is the least at one k-point, among the states within 0.1 eV of the edge.", "Spin–orbit coupling on its heavy atoms can change the masses markedly.", "The remaining notes are on the crystal's structure and ground state.", "In our tests on compounds of Rh, Ir, Pd, Pt or Au with oxygen or a halogen, the gap in r²SCAN was typically 30 to 50% narrower than HSE06's, which may itself be too wide."], "structure": {"cell": {"a": 5.825, "c": 9.503}, "sites": [["La", "2a", 0, 0, 0], ["La", "2b", 0.5, 0, 0.2564], ["Au", "4c", 0.1766, 0.6766, 0.616], ["O", "4c", 0.249, 0.749, 0.1307], ["Se", "2a", 0, 0, 0.4321], ["Se", "2b", 0.5, 0, 0.8396]], "relaxed_in": "r²SCAN", "starting_structure": "a calculated one from the Open Quantum Materials Database"}, "values": {"electron_mass_mₑ": 0.38, "electron_masses_by_direction_mₑ": {"in the ab plane": 0.4, "along c": 0.35}, "electron_density_of_states_mass_mₑ": 0.35, "effective_density_of_conduction_states_at_300_K_per_cm3": 5.3e+18, "conduction_bottom_at": "Γ", "distance_to_the_next_conduction_band_eV": 0.21, "hole_mass_mₑ": 0.75, "hole_masses_by_direction_mₑ": {"in the ab plane": 0.59, "along c": 1.7}, "hole_density_of_states_mass_mₑ": 1.7, "effective_density_of_valence_states_at_300_K_per_cm3": 5.5e+19, "valence_top_at": "Γ", "distance_to_the_next_valence_band_eV": 0.0}, "ground_state": {"method": "r²SCAN", "program": "dft", "energy_above_hull_meV_per_atom": 81, "magnetic_order": "none"}, "notes_on_the_results": {"notes": ["Two bands meet at the valence top, to within 5 meV.", "The remaining notes are on the crystal's structure and ground state.", "The crystal lies 81 meV per atom above another structure of this formula, one from OQMD in space group Cmme."]}, "run_times": {"this_property": ["r²SCAN single point with band energies (16 atoms, 36 k-points, bands at 24 k-points): 42 s on 4 vCPUs (Intel Xeon).", "r²SCAN single point with band energies, 5 runs (16 atoms, 36 k-points): from 26 s (bands at 320 k-points) to 50 s (bands at 147 k-points) on 16 vCPUs, summing to 3.0 min.", "BoltzTraP2, band interpolation and Boltzmann transport (16 atoms, 6 bands, 390 irreducible k-points): 9 s on 4 vCPUs (AMD EPYC).", "Together these used 51 vCPU-minutes."]}}